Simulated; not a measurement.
{"formula": "VO(SeO3)", "space_group": "P2_1/c", "property": "vacancy", "of": {"defect": "O vacancy", "site": ["O", "4e", 0.4355, 0.5063, 0.805], "charge": 0}, "method": {"name": "r²SCAN+U (U = 1 eV on V) supercell, relaxed in a fixed cell", "program": "dft", "known_error": ""}, "notes": ["It is in a ferromagnetic supercell of 96 atoms that repeats every 10.4 Å.", "With a U, the energy of elemental O has a shift that is fitted to measured formation enthalpies.", "In the compound the chemical potential of O is at most its element's, and wherever it is lower, the vacancy costs less by as much.", "Only the neutral defect was calculated, though in a crystal with a gap a charged one may cost less.", "An element's sites are numbered in the order in which the structure lists them.", "The remaining notes are on the crystal's structure and ground state.", "r²SCAN+U can choose the wrong magnetic order, or give one to a crystal that really has none.", "A U can give moments to a compound with one d electron that really has none, as it does the metal SrVO₃, and VO₂, whose ions really pair."], "caution": "The crystal's structure or ground state is in some doubt; see the notes after the results.", "values": {"formation_energy_with_its_atom_put_in_its_element_eV": 2.52, "element_as": "O₂'s fitted energy", "change_of_net_moment_muB": 2.0}, "structure": {"cell": {"a": 3.958, "b": 9.815, "c": 8.063, "beta": 98.71}, "sites": [["V", "4e", 0.0284, 0.0039, 0.3051], ["Se", "4e", 0.1896, 0.7095, 0.5309], ["O", "4e", 0.0169, 0.1293, 0.5035], ["O", "4e", 0.1113, 0.1154, 0.8944], ["O", "4e", 0.1253, 0.6646, 0.3258], ["O", "4e", 0.4355, 0.5063, 0.805]], "relaxed_in": "r²SCAN+U (U = 1 eV on V)", "starting_structure": "a calculated one from the Materials Project"}, "ground_state": {"method": "r²SCAN+U", "program": "dft", "energy_above_hull_meV_per_atom": 8, "magnetic_order": "ferromagnetic", "kind_of_order_is_decided_in_this_method": false}, "notes_on_the_results": {"notes": ["Of the sites that DFT relaxed, the cheapest is O4.", "Relaxing moves the nearest atom, V, by 0.83 Å outwards. The distances that shorten by 0.4 Å or more, to under 3.6 Å, are 1 O–V from 2.35 to 1.63 Å, 1 O–V from 2.35 to 1.80 Å, 1 V–V from 3.96 to 3.55 Å and 1 O–V from 3.87 to 3.47 Å.", "The crystal's gap in r²SCAN+U is 1.71 eV, and the vacancy leaves 1.0 electrons in it, about 0.3 eV above the valence band, and 2.0 electrons in it, about 0.7 eV above the valence band. Further filled levels lie up to about 0.3 eV above the valence band.", "Taken as a simple anion's, the vacancy frees two electrons. A U can hold them on single atoms, so relaxations were started with them on chosen atoms, and with none chosen. In the lowest, they go mainly to 1 V at 5.6 Å and 1 V at 6.3 Å from the empty site. The moment within those atoms' spheres is 1.3 to 1.4 μB, against 0.7 in the crystal. Every start ended in that state. Other placements may be lower.", "One O lies 7.9 Å away, about as far as the supercell reaches, yet its bond to one V, which is 6.3 Å from the defect, goes from 1.61 to 1.75 Å. So the distortion may be that of the defect and its copies together, and a lone one's may differ. A learned potential (PET-OMat) gave DFT its first guesses, and found no other low minimum by pushing the atoms around this vacancy. Also relaxed: O3, 0.47 eV higher (its largest move is Se's 0.41 Å, its shortest new contact is Se–V at 2.98 Å and its highest filled level lies about 0.3 eV above the valence band); O2, 0.49 eV higher (its largest move is O's 0.18 Å and its highest filled level lies about 0.5 eV above the valence band). A further site was relaxed only with that potential, which puts O1 higher, though it can misrank them.", "The remaining notes are on the crystal's structure and ground state.", "The magnetic order is undecided, since the lowest states are too close to rank with confidence.", "The gap depends on the order: in r²SCAN+U and on the same k-points, another state, with opposed spins and no net moment, has a gap that is 0.18 eV wider."]}, "run_times": {"this_property": ["The learned potential PET-OMat, relaxations of a supercell with a vacancy (95 atoms, 4 defect positions): 3.8 min on 16 vCPUs (AMD EPYC).", "r²SCAN+U relaxation in a fixed cell, 10 runs (6 k-points, spin-polarised): from 1.9 min (95 atoms, 6 steps) to 8.7 min (95 atoms, 14 steps) on 16 vCPUs (Intel Xeon), summing to 41 min.", "r²SCAN+U single point (24 atoms, 24 k-points, spin-polarised): 86 s on 4 vCPUs (Intel Xeon).", "r²SCAN+U single point, 2 runs (spin-polarised): 18 s (24 atoms, 64 k-points) and 3.2 min (95 atoms, 16 k-points) on 16 vCPUs (Intel Xeon).", "Together these used 13 vCPU-hours.", "Its runs, timed or not, include those on the perfect crystal, but not any shared ones behind its element's energy."]}}